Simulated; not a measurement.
{"formula": "C26H28N6O4S2", "space_group": "P-1", "property": "refractive index and optical absorption", "method": {"name": "r²SCAN+rVV10 by independent particles, moved to HSE06's gap, without excitons, local fields, phonons or spin–orbit coupling", "program": "dft", "known_error": "In our tests on three crystals of molecules or rare-gas atoms the refractive index was 6 to 9% too high, partly because their relaxed cells are denser than the measured ones."}, "notes": ["Local fields, which are strong in a molecule or a molecular ion, would lower the index most along its bonds, and can halve the birefringence, though they hardly changed a carbonate's.", "The onsets rest on HSE06's gap, which is too narrow in such crystals, and leave out excitons, which lower a real edge and so take back much of that error, or reverse it. In our two tests, that gap lay 0.3 and 0.4 eV above the measured edge of absorption.", "Coordinates of k are in the reciprocal axes of the conventional cell.", "The remaining notes are on the crystal's structure and ground state.", "In a crystal of molecules, the gap in r²SCAN+rVV10 was typically 35 to 45% narrower than by G₀W₀ in our tests."], "structure": {"cell": {"a": 7.28, "b": 8.85, "c": 10.057, "alpha": 89.62, "beta": 73.5, "gamma": 78.5}, "sites": [["C", "2i", 0.0114, 0.4761, 0.0684], ["C", "2i", 0.056, 0.4043, 0.3236], ["C", "2i", 0.1168, 0.6102, 0.7036], ["C", "2i", 0.1395, 0.5741, 0.8335], ["C", "2i", 0.175, 0.0507, 0.1122], ["C", "2i", 0.2013, 0.4483, 0.2175], ["C", "2i", 0.2042, 0.1975, 0.6703], ["C", "2i", 0.2147, 0.0521, 0.482], ["C", "2i", 0.2745, 0.6545, 0.5879], ["C", "2i", 0.3619, 0.2594, 0.5974], ["C", "2i", 0.3711, 0.1073, 0.3992], ["C", "2i", 0.3956, 0.7759, 0.1434], ["C", "2i", 0.4485, 0.2138, 0.4572], ["H", "2i", 0.0761, 0.3818, 0.4249], ["H", "2i", 0.0847, 0.051, 0.2195], ["H", "2i", 0.0898, 0.1187, 0.051], ["H", "2i", 0.134, 0.2326, 0.7794], ["H", "2i", 0.1547, 0.9682, 0.4379], ["H", "2i", 0.2723, 0.5797, 0.8598], ["H", "2i", 0.3087, 0.0927, 0.1047], ["H", "2i", 0.3079, 0.7687, 0.2504], ["H", "2i", 0.3392, 0.4567, 0.2352], ["H", "2i", 0.3575, 0.7696, 0.7314], ["H", "2i", 0.4167, 0.34, 0.6479], ["H", "2i", 0.4352, 0.0686, 0.2912], ["H", "2i", 0.4684, 0.6607, 0.0969], ["H", "2i", 0.5023, 0.8484, 0.1378], ["O", "2i", 0.2886, 0.6213, 0.4668], ["O", "2i", 0.3655, 0.8566, 0.8956], ["N", "2i", 0.1289, 0.0953, 0.6164], ["N", "2i", 0.1813, 0.4843, 0.0929], ["N", "2i", 0.3947, 0.7322, 0.629], ["S", "2i", 0.2357, 0.8555, 0.0428]], "relaxed_in": "r²SCAN+rVV10", "starting_structure": "a measured one from the Crystallography Open Database"}, "values": {"refractive_index_at_long_wavelengths": 1.81, "electronic_permittivity": 3.27, "refractive_index_at_589_nm": 1.87, "refractive_index_at_589_nm_by_polarisation": {"at 36° from b": 1.63, "at 36° from c": 1.94, "at 55° from c": 2.01}, "birefringence_at_long_wavelengths": 0.327, "birefringence_at_589_nm": 0.377, "abbe_number": 18, "onset_of_direct_absorption_at_1_per_μm_eV": 3.82, "onset_above_band_gap_eV": 0.03, "onset_of_direct_absorption_at_10_per_μm_eV": 3.94, "direct_absorption_at_589_nm_per_μm": 0, "efficiency_of_an_ideal_solar_cell_0.5_μm_thick_by_direct_absorption_percent": 0.2}, "ground_state": {"method": "r²SCAN+rVV10", "program": "dft", "energy_above_hull_meV_per_atom": 217, "magnetic_order": "none"}, "notes_on_the_results": {"notes": ["Every transition is moved up by 0.87 eV, which makes the least direct gap 3.82 eV, as in HSE06. The band gap in HSE06 is 3.80 eV, and without phonons nothing is absorbed between the two.", "The transition across r²SCAN+rVV10's least direct gap, at a point near k = (0.23, 0.39, −0.39), is forbidden or nearly so: its Kane energy 2|p|²/m is under 0.01 eV. The first transition at that point whose mean Kane energy is 1 eV or more lies 1.29 eV higher.", "Some polarisation reaches 1 per μm at 3.82 eV, and at 3.97 eV all of them do, a spread of 0.15 eV. The first polarisation lies at 41° from a and the last at 44° from b, 89° apart.", "Up to 11 eV, the mean ε₂, smoothed by 0.1 eV, has peaks of 2.6 at 4.3 eV, 4.0 at 5.7 eV, 1.5 at 7.7 eV and 1.5 at 8.2 eV."]}, "run_times": {"this_property": ["HSE06 single point with band energies (66 atoms, 18 k-points, bands at 8 k-points): 26 s on 32 vCPUs (AMD EPYC).", "r²SCAN+rVV10 single point with independent-particle optics (66 atoms, 36 k-points, 251 bands, k·p interpolation between the k-points): 32 s on 16 vCPUs (AMD EPYC).", "r²SCAN+rVV10 single point with independent-particle optics (66 atoms, 36 k-points, 1 k-point for the optics, 91 empty bands): 26 s on 16 vCPUs (AMD EPYC).", "Together these used 29 vCPU-minutes."]}}